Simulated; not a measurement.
{"formula": "CaY2Si6", "space_group": "P6/mmm", "property": "plasma frequency and Fermi velocity", "method": {"name": "r²SCAN", "program": "The DFT code and BoltzTraP2 26.3.1", "known_error": "In our tests on 28 metals, its plasma frequencies missed the measured ones by 13% in the median and were mostly too high, most of all in the magnets Fe and FeSn, at 1.7 and 2.6 times the measured."}, "notes": ["BoltzTraP2 interpolated the bands from 4389 irreducible k-points. The sums over the Fermi surface are at 300 K, without spin–orbit coupling. The plasma frequency is Drude's, unscreened. All electrons are taken to have one mean free path λ, which isn't calculated. Correlations that make electrons heavier are left out."], "structure": {"cell": {"a": 7.052, "c": 4.056}, "sites": [["Ca", "1a", 0, 0, 0], ["Y", "2c", "1/3", "2/3", 0], ["Si", "6k", 0.335, 0, 0.5]], "relaxed_in": "r²SCAN", "starting_structure": "a calculated one from the Alexandria database"}, "values": {"plasma_frequency_eV": 5.95, "rms_fermi_velocity_1e5_m_per_s": 7.24, "resistivity_times_mean_free_path_1e-16_ohm_m2": 10.5, "lowest_plasma_frequency_eV": 4.23, "highest_plasma_frequency_eV": 6.65, "resistivity_times_mean_free_path_along_best_axis_1e-16_ohm_m2": 8.59, "resistivity_times_mean_free_path_along_worst_axis_1e-16_ohm_m2": 18.5}, "ground_state": {"method": "r²SCAN", "program": "dft", "energy_above_hull_meV_per_atom": 93, "magnetic_order": "none"}, "notes_on_the_results": {"notes": ["The plasma frequency is 6.65 eV in the ab plane and 4.23 along c, with a root mean square of 5.95. On their own k-mesh, these sums have 0.50 states per eV and atom at the Fermi level.", "The resistivity times λ is 8.59 × 10⁻¹⁶ Ω m² in the ab plane and 18.5 along c, with a harmonic mean of 10.5."]}, "run_times": {"this_property": ["r²SCAN single point with band energies (9 atoms, 360 k-points, bands at 56 k-points): 18 s on 4 vCPUs (AMD EPYC).", "r²SCAN single point with band energies, 11 runs (9 atoms, 360 k-points): from 8 s (bands at 320 k-points) to 56 s (bands at 2,194 k-points) on 16 vCPUs, summing to 3.1 min.", "BoltzTraP2, band interpolation and Boltzmann transport, 5 runs (9 atoms, 4 bands): from 8 s (56 irreducible k-points) to 34 s (1,610 irreducible k-points) on 4 vCPUs (AMD EPYC), summing to 75 s.", "BoltzTraP2, band interpolation and Boltzmann transport (9 atoms, 4 bands, 4,389 irreducible k-points): 3.3 min on 32 vCPUs (AMD EPYC).", "Together these used 2.7 vCPU-hours."]}}